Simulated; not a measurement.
{"formula": "Cs5SbSe4Br2", "space_group": "Amm2", "property": "Bader charges", "method": {"name": "r²SCAN+rVV10, with Bader's analysis of the density", "program": "our DFT code", "known_error": "In our tests on over 100 crystals, our DFT code's and VASP's mean charges of an element differed by 0.01 e in the median, and by about 0.3 e at most, in perchlorates, where our DFT code's match a calculation with all the electrons."}, "notes": ["A Bader charge is not an oxidation state: in a salt it's usually smaller, and in an alloy it also counts how the atoms share the space.", "Our own script averages the atoms' charges, and gives any maximum of the density on a bond between two like atoms of a non-metal or metalloid to those atoms.", "The values leave out spin–orbit coupling.", "The remaining notes are on the crystal's structure and ground state.", "The gap in r²SCAN+rVV10 is typically 20 to 30% too narrow, by our tests."], "values": {"mean_charges_e": {"Cs": 0.81, "Sb": 1.25, "Se": -0.91, "Br": -0.84}, "mean_basin_volumes_Å3": {"Cs": 40.0, "Sb": 22.5, "Se": 44.4, "Br": 45.6}}, "structure": {"cell": {"a": 10.875, "b": 11.534, "c": 8.524}, "sites": [["Cs", "2a", 0, 0, 0], ["Cs", "8f", 0.2599, 0.1882, 0.4893], ["Sb", "2b", 0.5, 0, 0.9602], ["Se", "4c", 0.3122, 0, 0.1274], ["Se", "4e", 0.5, 0.1721, 0.786], ["Br", "4d", 0, 0.2411, 0.7407]], "relaxed_in": "r²SCAN+rVV10", "starting_structure": "a calculated one from the Alexandria database"}, "ground_state": {"method": "r²SCAN+rVV10", "program": "our DFT code", "energy_above_hull_meV_per_atom": 75, "magnetic_order": "none"}, "notes_on_the_results": {"notes": ["The basins leave out 8% of the cell, where the density is under 0.001 electrons per bohr³."]}, "run_times": {"this_property": ["Our DFT code, r²SCAN+rVV10 single point with Bader charges (12 atoms, 96 k-points): 89 s on 4 vCPUs (Intel Xeon)."]}}